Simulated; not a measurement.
{"formula": "Y4Pd2Cu", "space_group": "R-3m", "property": "electric field gradients and quadrupole couplings", "method": {"name": "r²SCAN", "program": "our DFT code", "known_error": "In our tests on 74 crystals, 83 quadrupole couplings of various elements lay typically 10% from the measured ones, and within 25% four times in five, though small ones can be far off."}, "notes": ["The gradients are for atoms at rest. Vzz is the tensor's principal value of largest size. A coupling is the size of eQVzz/h, for the isotope's tabulated quadrupole moment Q (Stone, IAEA, INDC(NDS)-0833, 2021). A site's number counts its element's sites in the structure's order.", "The gradient at Pd is what is left of large parts that cancel. In our repeats of gradients over 0.3 × 10²¹ V/m² that passed our other checks, our DFT code's and VASP's sizes differed by over a quarter at 3 of 36 sites of Pd and 12 of 55 of Pt."], "caution": "Some of these results are doubtful; see the notes after them.", "values": {"sites": {"Y1": {"Vzz_1e21_V_per_m2": -4.27, "asymmetry": 0.0}, "Y2": {"Vzz_1e21_V_per_m2": 4.41, "asymmetry": 0.0}, "Pd": {"Vzz_1e21_V_per_m2": -0.35, "asymmetry": 0.0, "isotope": "105Pd", "quadrupole_coupling_size_MHz": 5.66, "highest_NQR_line_MHz": 1.7}, "Cu": {"Vzz_1e21_V_per_m2": 0.38, "asymmetry": 0.0, "Vzz_axis": "along c (towards a neighbouring Y)", "isotope": "63Cu", "quadrupole_coupling_size_MHz": 2.03, "highest_NQR_line_MHz": 1.02}}}, "structure": {"cell": {"a": 4.906, "c": 24.026}, "sites": [["Y", "6c", 0, 0, 0.125], ["Y", "6c", 0, 0, 0.3751], ["Pd", "6c", 0, 0, 0.2496], ["Cu", "3a", 0, 0, 0]], "relaxed_in": "r²SCAN", "starting_structure": "a calculated one from the Alexandria database"}, "ground_state": {"method": "r²SCAN", "program": "our DFT code", "energy_above_hull_meV_per_atom": 80, "magnetic_order": "none"}, "notes_on_the_results": {"notes": ["By Löwdin's projections, Cu's d orbitals hold 9.70 electrons, and dxy + dx²−y² − (dxz + dyz)/2 − dz² is 0.00, with z along the axis of Vzz. These counts move charge from anions to cations, so they compare only between sites with like neighbours, and to about 0.03 electron. A positive imbalance makes Vzz more positive, but uneven p orbitals, which aren't counted, often outweigh it.", "At Y1, Y2 and Pd, a coarser mesh of k-points may change the gradient by up to a quarter, or by 0.04 × 10²¹ V/m² where it is small."]}, "run_times": {"this_property": ["Our DFT code, r²SCAN single point with electric field gradients (7 atoms, 2,704 k-points): 16 s on 16 vCPUs (AMD EPYC).", "Our DFT code, r²SCAN single point with electric field gradients (7 atoms, 1,323 k-points): 31 s on 4 vCPUs (Intel Xeon).", "Our DFT code, r²SCAN single point (7 atoms, 500 k-points): 13 s on 4 vCPUs (AMD EPYC).", "Together these used 7.2 vCPU-minutes."]}}